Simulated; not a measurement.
{"formula": "Sc6MnP2", "space_group": "P-62m", "property": "magnetic moments under pressure", "method": {"name": "r²SCAN, from cells of slightly less and more volume with the shape and atoms relaxed, at 0 K", "program": "dft", "known_error": "In our tests of r²SCAN on three strongly magnetic metals, the net moment's fall with pressure was within 12% of the measured one in two of them, but three times too small in YFe₂, and in 29 crystals whose d ln m/d ln V was 1 or more, another meta-GGA found no magnetic order in half, and typically differed by a factor of two in the rest."}, "notes": ["The remaining notes are on the crystal's structure and ground state.", "r²SCAN can give a metal moments that are too large, or that the real one lacks, and can choose the wrong order."], "structure": {"cell": {"a": 7.148, "c": 3.98}, "sites": [["Sc", "3f", 0.4143, 0, 0], ["Sc", "3g", 0.7494, 0, 0.5], ["Mn", "1a", 0, 0, 0], ["P", "2d", "1/3", "2/3", 0.5]], "relaxed_in": "r²SCAN", "starting_structure": "a calculated one from the Open Quantum Materials Database"}, "values": {"log_moment_slope_with_log_volume": 1.07, "hydrostatic_bulk_modulus_GPa": 77.4}, "ground_state": {"method": "r²SCAN", "program": "dft", "energy_above_hull_meV_per_atom": 22, "magnetic_order": "ferrimagnetic"}, "notes_on_the_results": {"notes": ["With 2% less and more volume (steps of 0.02 in ln V), and the shape and atoms relaxed, in the same magnetic order, the pressure changes by +1.61 and −1.49 GPa, which is a bulk modulus of 77.4 GPa. Each 1% of volume changes a by 0.26% and c by 0.49%.", "The integral of the spin density's size, which is 0.93 μB per atom, changes by −2.18% when squeezed and by +2.09% when stretched, so d ln m/d ln V is 1.07. The net moment changes by +0.001 and +0.002 μB per formula unit."]}, "run_times": {"this_property": ["r²SCAN relaxation in a fixed cell, 5 runs (9 atoms, 637 k-points, spin-polarised): from 8 s (1 step) to 38 s (3 steps) on 16 vCPUs, summing to 1.8 min."]}}